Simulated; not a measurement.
{"formula": "BaZnGaF7", "space_group": "P2_1/c", "property": "Bader charges", "method": {"name": "r²SCAN, with Bader's analysis of the density", "program": "our DFT code", "known_error": "In our tests on over 100 crystals, our DFT code's and VASP's mean charges of an element differed by 0.01 e in the median, and by about 0.3 e at most, in perchlorates, where our DFT code's match a calculation with all the electrons."}, "notes": ["A Bader charge is not an oxidation state: in a salt it's usually smaller, and in an alloy it also counts how the atoms share the space.", "Our own script averages the atoms' charges, and gives any maximum of the density on a bond between two like atoms of a non-metal or metalloid to those atoms.", "The remaining notes are on the crystal's structure and ground state.", "The gap of a halide in r²SCAN is typically 25 to 35% too narrow, by our tests."], "structure": {"cell": {"a": 5.381, "b": 10.792, "c": 9.053, "beta": 94.91}, "sites": [["Ba", "4e", 0.2221, 0.1682, 0.0406], ["Zn", "4e", 0.1825, 0.5631, 0.1145], ["Ga", "4e", 0.31, 0.6204, 0.7388], ["F", "4e", 0.0152, 0.5209, 0.7254], ["F", "4e", 0.1106, 0.7329, 0.2096], ["F", "4e", 0.1509, 0.095, 0.5018], ["F", "4e", 0.2886, 0.5919, 0.5304], ["F", "4e", 0.3327, 0.6511, 0.9431], ["F", "4e", 0.4007, 0.2112, 0.7798], ["F", "4e", 0.4997, 0.5294, 0.2376]], "relaxed_in": "r²SCAN", "starting_structure": "a measured one from the Crystallography Open Database"}, "values": {"mean_charges_e": {"Ba": 1.77, "Zn": 1.53, "Ga": 2.19, "F": -0.78}, "mean_basin_volumes_Å3": {"Ba": 23.2, "Zn": 8.6, "Ga": 6.5, "F": 13.2}}, "ground_state": {"method": "r²SCAN", "program": "our DFT code", "energy_above_hull_meV_per_atom": 0, "magnetic_order": "none"}, "run_times": {"this_property": ["Our DFT code, r²SCAN single point with Bader charges (40 atoms, 84 k-points): 35 s on 16 vCPUs (AMD EPYC)."]}}